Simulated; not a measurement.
{"formula": "C14H4N4F6", "space_group": "P-1", "property": "Bader charges", "method": {"name": "r²SCAN+rVV10, with Bader's analysis of the density", "program": "our DFT code", "known_error": "In our tests on over 100 crystals, our DFT code's and VASP's mean charges of an element differed by 0.01 e in the median, and by about 0.3 e at most, in perchlorates, where our DFT code's match a calculation with all the electrons."}, "notes": ["Sites are numbered by element in the order of the structure's list, and are given only where an element's atoms differ by 0.05 e or more.", "A Bader charge is not an oxidation state: in a salt it's usually smaller, and in an alloy it also counts how the atoms share the space.", "Our own script averages the atoms' charges, and gives any maximum of the density on a bond between two like atoms of a non-metal or metalloid to those atoms.", "The remaining notes are on the crystal's structure and ground state.", "In a crystal of molecules, the gap in r²SCAN+rVV10 was typically 35 to 45% narrower than by G₀W₀ in our tests."], "structure": {"cell": {"a": 4.58, "b": 8.364, "c": 8.471, "alpha": 105.83, "beta": 103.53, "gamma": 99.4}, "sites": [["C", "2i", 0.0067, 0.2089, 0.4612], ["C", "2i", 0.0465, 0.0425, 0.4462], ["C", "2i", 0.1358, 0.7121, 0.4146], ["C", "2i", 0.1848, 0.9643, 0.3231], ["C", "2i", 0.2301, 0.7963, 0.3115], ["C", "2i", 0.2243, 0.2032, 0.2463], ["C", "2i", 0.3252, 0.3037, 0.1351], ["H", "2i", 0.1627, 0.5835, 0.4047], ["H", "2i", 0.3387, 0.7381, 0.2174], ["N", "2i", 0.1013, 0.2902, 0.3592], ["N", "2i", 0.2737, 0.0473, 0.2204], ["F", "2i", 0.0922, 0.3628, 0.0609], ["F", "2i", 0.4224, 0.2114, 0.012], ["F", "2i", 0.4428, 0.5573, 0.7678]], "relaxed_in": "r²SCAN+rVV10", "starting_structure": "a measured one from the Crystallography Open Database"}, "values": {"mean_charges_e": {"C": 0.61, "H": 0.13, "N": -1.24, "F": -0.68}, "charges_of_unlike_sites_e": {"C1": 0.58, "C2": -0.01, "C3": -0.02, "C4": 0.57, "C5": -0.02, "C6": 1.24, "C7": 1.89}, "mean_basin_volumes_Å3": {"C": 8.0, "H": 5.8, "N": 15.9, "F": 15.2}}, "ground_state": {"method": "r²SCAN+rVV10", "program": "our DFT code", "energy_above_hull_meV_per_atom": 226, "magnetic_order": "none"}, "run_times": {"this_property": ["Our DFT code, r²SCAN+rVV10 single point with Bader charges (28 atoms, 160 k-points): 18 s on 16 vCPUs (AMD EPYC)."]}}